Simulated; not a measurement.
{"formula": "C16H16F3NO4", "space_group": "P-1", "property": "orbital make-up of the electronic states", "method": {"name": "r²SCAN+rVV10, with Löwdin's projections of the states", "program": "our DFT code", "known_error": "In our tests on 61 crystals, our DFT code and VASP agreed within 0.05 eV on a centre and 1 point on a share nine times in ten, but another choice of orbitals often changes a share by 10 to 60% of itself, and typically moves a centre by 0.1 eV, or by 0.3 for an early metal's d and 0.7 for a metal's p."}, "notes": ["Our DFT code projects the states on free atoms' orbitals, made orthogonal by Löwdin's method, and our own script averages over energy, so counts and shares are approximate.", "A shell's centre is the mean energy of the middle 80% of its filled states, over all its element's atoms, and its marks are the means around their 10% and 90% points. Its count includes its share of the bonds, so a formally empty shell has one too.", "Energies are from the valence-band top, and states are counted down to −12 eV. A shell may have gaps between its marks, so its centre is a mean and needn't be a level. Weight in a distant band can pull a mark far out, and the centre too.", "The shares of the highest filled and the lowest empty state are means over any states that are degenerate with them. Those within 0.3 eV can differ, since a flatter band nearby can outweigh that state.", "The rest of the states lies in shells that aren't named, such as most elements' outer s, or in no orbital, as between the atoms.", "The remaining notes are on the crystal's structure and ground state.", "In a crystal of molecules, the gap in r²SCAN+rVV10 was typically 35 to 45% narrower than by G₀W₀ in our tests."], "caution": "Some of these results are doubtful; see the notes after them.", "values": {"filled_shells": {"C 2p": {"electrons_per_atom": 2.6, "centre_eV": -5.92, "lower_mark_eV": -10.0, "upper_mark_eV": -2.4}, "H 1s": {"electrons_per_atom": 0.7, "centre_eV": -5.99, "lower_mark_eV": -9.9, "upper_mark_eV": -3.4}, "O 2p": {"electrons_per_atom": 4.4, "centre_eV": -4.62, "lower_mark_eV": -8.3, "upper_mark_eV": -1.8}, "N 2p": {"electrons_per_atom": 3.1, "centre_eV": -5.84, "lower_mark_eV": -10.3, "upper_mark_eV": -1.0}, "F 2p": {"electrons_per_atom": 5.1, "centre_eV": -6.98, "lower_mark_eV": -10.5, "upper_mark_eV": -5.2}}, "shares_within_0.3_eV_of_the_valence_band_top_percent": {"C 2p": 57, "O 2p": 24, "N 2p": 14, "H 1s": 4, "the rest": 1}, "shares_within_0.3_eV_of_the_conduction_band_bottom_percent": {"C 2p": 73, "O 2p": 18, "N 2p": 2, "H 1s": 1, "F 2p": 1, "the rest": 5}, "shares_of_the_highest_filled_state_percent": {"C 2p": 56, "O 2p": 21, "N 2p": 18, "H 1s": 4, "the rest": 1}, "shares_of_the_lowest_empty_state_percent": {"C 2p": 75, "O 2p": 16, "N 2p": 3, "H 1s": 1, "F 2p": 1, "the rest": 6}}, "structure": {"cell": {"a": 6.755, "b": 10.13, "c": 11.044, "alpha": 104.46, "beta": 102.8, "gamma": 94.52}, "sites": [["C", "2i", 0.0601, 0.2007, 0.1736], ["C", "2i", 0.0858, 0.8077, 0.9536], ["C", "2i", 0.2029, 0.3273, 0.2608], ["C", "2i", 0.2158, 0.4567, 0.2153], ["C", "2i", 0.2104, 0.988, 0.6179], ["C", "2i", 0.2279, 0.3768, 0.4021], ["C", "2i", 0.2413, 0.3113, 0.4985], ["C", "2i", 0.2397, 0.5204, 0.432], ["C", "2i", 0.2427, 0.7068, 0.318], ["C", "2i", 0.2659, 0.3913, 0.626], ["C", "2i", 0.2618, 0.5996, 0.5565], ["C", "2i", 0.2747, 0.534, 0.6547], ["C", "2i", 0.2847, 0.2051, 0.1855], ["C", "2i", 0.2947, 0.3944, 0.846], ["C", "2i", 0.3411, 0.0293, 0.7547], ["C", "2i", 0.3868, 0.1041, 0.2458], ["H", "2i", -0.0012, 0.1362, 0.2254], ["H", "2i", 0.1032, 0.8945, 0.5994], ["H", "2i", 0.1138, 0.7531, 0.3472], ["H", "2i", 0.1207, 0.0702, 0.6043], ["H", "2i", 0.1553, 0.4397, 0.8545], ["H", "2i", 0.2369, 0.2009, 0.4786], ["H", "2i", 0.2381, 0.709, 0.2195], ["H", "2i", 0.2496, 0.0568, 0.8246], ["H", "2i", 0.2693, 0.7104, 0.5788], ["H", "2i", 0.2914, 0.5952, 0.7527], ["H", "2i", 0.3108, 0.3196, 0.9016], ["H", "2i", 0.3035, 0.9717, 0.5478], ["H", "2i", 0.341, 0.2272, 0.1069], ["H", "2i", 0.3864, 0.7652, 0.3827], ["H", "2i", 0.4286, 0.474, 0.8834], ["H", "2i", 0.4608, 0.1148, 0.7705], ["O", "2i", 0.2152, 0.463, 0.1065], ["O", "2i", 0.2818, 0.3195, 0.7158], ["O", "2i", 0.3161, 0.043, 0.3116], ["O", "2i", 0.438, 0.9155, 0.7884], ["N", "2i", 0.2281, 0.5647, 0.3206], ["F", "2i", 0.0053, 0.198, 0.9514], ["F", "2i", 0.2089, 0.931, 0.994], ["F", "2i", 0.2108, 0.7107, 0.9465]], "relaxed_in": "r²SCAN+rVV10", "starting_structure": "a measured one from the Crystallography Open Database"}, "ground_state": {"method": "r²SCAN+rVV10", "program": "our DFT code", "energy_above_hull_meV_per_atom": 260, "magnetic_order": "none"}, "notes_on_the_results": {"notes": ["What a shell has below the lowest energy that is counted, as in the 2s bands of N, O and F, is left out, so its count can be short. That limit may run through a band here, so the marks and centres of C 2p, N 2p and F 2p may depend on it.", "The remaining notes are on the crystal's structure and ground state.", "Its volume ends 6% smaller than in the measured structure from which it began. The calculation leaves out thermal and zero-point expansion."]}, "run_times": {"this_property": ["Our DFT code, r²SCAN+rVV10 single point with density of states (80 atoms, 36 k-points, 324-point k-mesh for the density of states): 3.0 min on 16 vCPUs (AMD EPYC)."]}}